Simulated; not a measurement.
{"material": "amorphous SiO₂/largely crystalline HfO₂ with an oxide layer of 75% Zr and 25% Sn", "family": "dipole layers between amorphous silica and largely crystalline hafnia", "design": {"dopant": "Zr", "codopant": "Sn", "share": 25}, "added_cations_1e14_per_cm2": {"Sn": 1.81, "Zr": 5.44}, "method": "Learned potentials made this structure. NEP89 quenched the two films, and PET-MAD relaxed them, and then, with every mass set to 25 u, melted the middle of the stack at 5000 K, held it at 3200 K for 4.5 ps, cooled it to 1400 K in 9 ps and then to 100 K, and relaxed it. r²SCAN at 500 eV (PAW, Γ point, dipole correction) then relaxed it for up to 12 steps, towards 0.12 eV/Å. Atoms tagged 0 stayed where the potentials put them, and those tagged 2 moved as one body. The undoped stacks' and crystalline oxides' values were calculated beforehand in the DFT code, with the same PAW files. A threshold shift is the vacuum step of a blank, which is the same stack with a layer of HfO₂, less this stack's.", "check_against_measurements": "This method missed its check: for six elements, differences between mean shifts were 0.32 V off, where 0.25 was allowed and predicting no change gives 0.44. That supports a large change's direction, and not its size. The other quantities are unchecked. No measured shift was compared for Sn. No measured shift was compared for Zr.", "limits": "There is no silicon channel, gate metal or fixed charge, and the layer was put at the interface by hand. The potentials have no explicit long-range electrostatics. PET-MAD's energies favour large dipoles more than r²SCAN's do, so it probably exaggerates differences between layers. The slab's free faces can set its gap. The melt's height is fixed by an assumed volume for each oxide, which the added thickness mostly repeats.", "note": "This is one small glass. Its step scatters from glass to glass by 0.6 to 1.2 V, depending on the layer, so only the mean of many is a prediction. A state's shares are as the DFT code divides it among the atoms, and another division would give other shares.", "zero_of_the_shifts": "The blank only adds HfO₂ to HfO₂, which should shift nothing, yet its vacuum step lies 0.26 ± 0.05 V from that of the stack with no layer, for an unknown cause. So the zero of these shifts is unsure by about that much, and those from the blank were mostly more negative than the measured ones. This layer's mean shift is negative from the blank and positive from the stack with no layer, so the calculation doesn't show which way it moves a threshold.", "threshold_shift_of_all_cells_V": {"mean": -0.15, "standard_error": 0.069, "cells": 124, "mean_from_the_stack_with_no_layer": 0.107}, "r2SCAN": {"vacuum_step_hafnia_less_silica_eV": -2.432, "slab_gap_eV": 2.82, "highest_filled_state_shares": {"Si": 0.01, "O": 0.95, "Hf": 0.02, "Zr": 0.01, "Sn": 0.0}, "lowest_empty_state_shares": {"Si": 0.0, "O": 0.51, "Hf": 0.11, "Zr": 0.0, "Sn": 0.38}, "threshold_shift_V": 0.5, "largest_force_left_eV_per_angstrom": 0.106, "dopants": {"Sn": {"effective_coordination_number": 5.45, "oxygen_bond_angstrom": 2.05, "share_of_its_oxygens_on_Si": 0.0, "share_of_its_oxygens_on_Hf": 1.0}, "Zr": {"effective_coordination_number": 4.75, "oxygen_bond_angstrom": 2.054, "share_of_its_oxygens_on_Si": 0.36, "share_of_its_oxygens_on_Hf": 0.6}}, "Si_O_Si_bridges": 45, "oxygens_on_one_Si": 7, "O_O_bonds": 0}, "structure_from_the_learned_potentials": {"cell_angstrom": [10.5, 10.5, 29.0], "elements": "Si O O O O Si Si O O O Si O Si O O Si Si O Si Si O O O O O O O Si O O Si O O O O O O O Si O Si Si O O Si O Si O O O O Si O O O O Si O O O Si O O Si O O Si O O Si Si Si O Hf Hf O O O O O O O O Hf O Hf O O O O O Hf O Hf O Hf O O O O O Hf Hf O O Hf Hf O O O O O Hf Hf O O O O Hf Hf O O O O Hf Hf O O O O Hf Hf O O Hf Hf O Hf Hf O O O Hf O Zr O O O O O Zr O O O O Sn O Zr Zr O O O O O O Sn Zr Zr", "tags": "000001011011011100101010101100101100001101100101011011011110000110100100221222121111112221212121122121112212111222111122122112111222222112212211111111111111111111111111", "positions_angstrom": [[2.89, 8.423, 5.728], [7.888, 6.806, 6.076], [8.286, 2.009, 7.055], [9.665, 8.575, 5.58], [4.387, 8.602, 5.153], [8.45, 4.873, 12.639], [6.776, 9.222, 8.61], [3.974, 2.979, 9.988], [10.128, 4.901, 12.689], [8.072, 8.752, 7.746], [0.971, 7.98, 12.771], [0.141, 5.796, 10.28], [1.938, 3.24, 6.795], [7.206, 0.19, 9.135], [8.191, 5.474, 11.076], [9.116, 6.132, 9.847], [1.843, 8.073, 8.269], [3.144, 2.26, 6.316], [9.462, 8.949, 10.901], [1.388, 6.0, 6.27], [6.246, 2.076, 10.561], [4.971, 0.527, 5.563], [1.962, 9.118, 12.284], [1.742, 9.541, 5.371], [8.857, 1.593, 10.694], [8.966, 5.626, 8.264], [9.078, 7.76, 9.863], [7.384, 2.45, 14.009], [0.643, 9.047, 7.728], [0.4, 2.81, 6.491], [10.344, 1.167, 10.143], [2.182, 4.626, 6.032], [4.277, 8.442, 11.372], [7.952, 3.189, 15.367], [7.006, 9.18, 5.318], [5.868, 2.868, 6.007], [1.496, 6.551, 7.801], [10.315, 5.756, 5.972], [2.943, 9.266, 10.988], [6.313, 8.314, 9.842], [8.16, 8.385, 6.151], [7.426, 0.67, 10.678], [0.064, 10.076, 10.467], [10.125, 0.452, 6.1], [8.85, 5.644, 6.641], [3.327, 0.31, 10.805], [0.329, 9.528, 6.19], [2.202, 8.387, 9.798], [4.987, 1.571, 8.067], [1.184, 2.06, 10.496], [1.647, 6.471, 12.504], [9.874, 1.693, 7.072], [9.801, 10.409, 15.375], [6.022, 10.447, 11.504], [2.157, 7.042, 5.293], [8.191, 9.79, 11.334], [5.859, 8.792, 11.345], [2.006, 4.358, 11.046], [10.01, 8.1, 12.169], [5.635, 9.435, 7.483], [4.702, 1.822, 6.474], [6.578, 3.609, 8.369], [3.113, 8.473, 7.345], [0.827, 5.287, 11.644], [7.565, 0.879, 14.285], [1.97, 3.516, 8.38], [2.276, 3.18, 9.956], [10.328, 1.296, 8.557], [8.047, 4.34, 6.177], [5.481, 2.618, 9.214], [7.188, 3.207, 6.899], [5.518, 9.542, 5.869], [3.644, 2.09, 22.02], [0.144, 0.62, 23.413], [1.984, 7.326, 18.491], [7.14, 2.09, 22.024], [5.389, 4.577, 23.789], [5.395, 7.018, 23.84], [5.363, 0.69, 19.312], [5.396, 9.827, 23.786], [7.638, 0.644, 17.692], [9.039, 8.326, 16.584], [9.016, 8.757, 19.967], [3.777, 9.898, 19.738], [3.334, 2.849, 12.898], [0.081, 4.968, 19.766], [0.141, 4.618, 21.832], [0.138, 7.341, 22.027], [0.149, 9.869, 21.828], [3.47, 3.072, 18.209], [1.897, 9.824, 23.784], [5.336, 7.216, 18.066], [3.641, 4.618, 21.834], [3.671, 4.716, 19.679], [0.142, 2.092, 22.026], [7.176, 4.744, 19.707], [1.956, 8.701, 20.192], [3.642, 7.339, 22.03], [8.89, 4.577, 23.788], [8.851, 3.43, 20.156], [7.146, 7.337, 22.021], [0.585, 9.101, 16.041], [4.146, 3.78, 14.412], [5.312, 3.714, 16.267], [1.896, 1.766, 23.836], [3.645, 0.62, 23.411], [5.337, 2.247, 17.861], [8.888, 7.022, 23.847], [5.433, 8.786, 20.258], [6.241, 9.027, 15.288], [0.125, 1.048, 18.145], [3.648, 9.864, 21.829], [7.142, 5.871, 23.417], [8.89, 3.207, 22.315], [5.38, 3.482, 20.082], [5.546, 5.988, 19.65], [6.994, 8.451, 18.307], [8.786, 6.008, 20.047], [7.141, 0.622, 23.415], [8.892, 8.457, 22.312], [5.792, 2.679, 13.658], [1.89, 4.574, 23.788], [8.896, 9.83, 23.78], [3.952, 7.975, 14.675], [8.91, 2.121, 18.536], [1.892, 8.455, 22.312], [2.163, 0.674, 19.587], [4.896, 0.931, 16.548], [0.06, 3.552, 18.233], [5.39, 1.77, 23.842], [5.391, 3.209, 22.315], [5.395, 8.455, 22.313], [1.886, 7.016, 23.842], [7.143, 9.867, 21.831], [0.137, 5.87, 23.418], [7.12, 10.003, 19.617], [7.182, 3.303, 18.086], [1.893, 3.208, 22.312], [3.639, 5.869, 23.42], [0.63, 8.957, 18.103], [8.89, 1.77, 23.842], [7.143, 4.615, 21.833], [0.225, 10.08, 19.678], [1.935, 5.907, 19.989], [4.144, 9.981, 15.308], [7.666, 5.748, 17.852], [1.851, 3.462, 20.198], [2.272, 10.133, 15.932], [5.855, 6.472, 16.238], [0.89, 7.901, 14.363], [5.859, 7.23, 14.251], [2.491, 4.586, 15.226], [6.495, 7.924, 12.523], [1.87, 7.271, 16.478], [8.841, 0.741, 19.968], [1.659, 2.311, 18.556], [8.111, 3.282, 12.788], [7.041, 4.716, 16.192], [7.918, 10.118, 15.855], [4.177, 0.277, 13.582], [3.814, 8.619, 18.153], [4.496, 5.639, 13.89], [7.594, 5.621, 13.907], [3.606, 6.011, 18.112], [0.112, 6.423, 18.341], [8.837, 7.395, 18.363], [4.472, 1.481, 12.066], [2.538, 6.48, 14.785]]}, "structure_after_r2SCAN": {"cell_angstrom": [10.5, 10.5, 29.0], "elements": "Si O O O O Si Si O O O Si O Si O O Si Si O Si Si O O O O O O O Si O O Si O O O O O O O Si O Si Si O O Si O Si O O O O Si O O O O Si O O O Si O O Si O O Si O O Si Si Si O Hf Hf O O O O O O O O Hf O Hf O O O O O Hf O Hf O Hf O O O O O Hf Hf O O Hf Hf O O O O O Hf Hf O O O O Hf Hf O O O O Hf Hf O O O O Hf Hf O O Hf Hf O Hf Hf O O O Hf O Zr O O O O O Zr O O O O Sn O Zr Zr O O O O O O Sn Zr Zr", "tags": "000001011011011100101010101100101100001101100101011011011110000110100100221222121111112221212121122121112212111222111122122112111222222112212211111111111111111111111111", "positions_angstrom": [[2.89, 8.423, 5.728], [7.888, 6.806, 6.076], [8.286, 2.009, 7.055], [9.665, 8.575, 5.58], [4.387, 8.602, 5.153], [8.754, 4.79, 12.533], [6.776, 9.222, 8.61], [4.046, 2.941, 9.966], [10.404, 4.881, 12.623], [8.072, 8.752, 7.746], [1.172, 7.946, 12.717], [0.308, 5.715, 10.174], [1.938, 3.24, 6.795], [7.22, 0.182, 9.122], [8.399, 5.445, 11.045], [9.278, 6.109, 9.798], [1.843, 8.073, 8.269], [3.144, 2.26, 6.316], [9.623, 8.914, 10.892], [1.388, 6.0, 6.27], [6.308, 2.016, 10.548], [4.971, 0.527, 5.563], [2.096, 9.152, 12.265], [1.742, 9.541, 5.371], [8.93, 1.527, 10.692], [8.966, 5.626, 8.264], [9.299, 7.729, 9.839], [7.795, 2.304, 13.83], [0.643, 9.047, 7.728], [0.4, 2.81, 6.491], [10.424, 1.14, 10.131], [2.182, 4.626, 6.032], [4.376, 8.394, 11.372], [8.475, 3.002, 15.153], [7.006, 9.18, 5.318], [5.868, 2.868, 6.007], [1.496, 6.551, 7.801], [10.315, 5.756, 5.972], [3.059, 9.242, 10.956], [6.363, 8.256, 9.8], [8.16, 8.385, 6.151], [7.527, 0.599, 10.657], [0.198, 10.065, 10.468], [10.125, 0.452, 6.1], [8.85, 5.644, 6.641], [3.478, 0.277, 10.767], [0.329, 9.528, 6.19], [2.268, 8.371, 9.794], [4.987, 1.571, 8.067], [1.267, 2.027, 10.479], [1.879, 6.487, 12.315], [9.874, 1.693, 7.072], [10.386, 10.34, 15.17], [6.159, 10.362, 11.505], [2.157, 7.042, 5.293], [8.306, 9.704, 11.252], [5.962, 8.713, 11.313], [2.197, 4.296, 11.026], [10.174, 8.094, 12.198], [5.635, 9.435, 7.483], [4.702, 1.822, 6.474], [6.578, 3.609, 8.369], [3.113, 8.473, 7.345], [1.045, 5.279, 11.53], [8.058, 0.732, 14.033], [1.97, 3.516, 8.38], [2.367, 3.128, 9.915], [10.328, 1.296, 8.557], [8.047, 4.34, 6.177], [5.531, 2.588, 9.209], [7.188, 3.207, 6.899], [5.518, 9.542, 5.869], [4.418, 1.825, 21.749], [0.917, 0.354, 23.142], [2.69, 7.119, 18.257], [7.913, 1.824, 21.753], [6.163, 4.312, 23.519], [6.168, 6.753, 23.57], [6.118, 0.463, 19.125], [6.169, 9.561, 23.515], [8.31, 0.482, 17.463], [9.718, 8.22, 16.392], [9.752, 8.513, 19.763], [4.517, 9.703, 19.481], [3.665, 2.804, 12.974], [0.84, 4.708, 19.494], [0.914, 4.352, 21.562], [0.912, 7.076, 21.756], [0.923, 9.603, 21.558], [4.211, 2.845, 17.974], [2.67, 9.558, 23.513], [6.04, 7.084, 17.944], [4.415, 4.353, 21.563], [4.412, 4.489, 19.415], [0.916, 1.827, 21.756], [7.95, 4.54, 19.45], [2.738, 8.459, 19.936], [4.416, 7.073, 21.759], [9.664, 4.312, 23.517], [9.632, 3.188, 19.892], [7.92, 7.072, 21.75], [1.173, 9.06, 15.909], [4.618, 3.682, 14.426], [5.959, 3.603, 16.174], [2.67, 1.5, 23.565], [4.418, 0.354, 23.14], [6.126, 2.068, 17.681], [9.662, 6.756, 23.577], [6.148, 8.493, 19.964], [6.818, 8.87, 15.141], [0.858, 0.804, 17.891], [4.422, 9.598, 21.558], [7.916, 5.606, 23.146], [9.664, 2.942, 22.044], [6.142, 3.224, 19.805], [6.292, 5.724, 19.419], [7.755, 8.254, 18.084], [9.562, 5.774, 19.812], [7.915, 0.356, 23.144], [9.665, 8.192, 22.041], [6.187, 2.522, 13.599], [2.663, 4.308, 23.518], [9.67, 9.565, 23.51], [4.468, 7.88, 14.523], [9.657, 1.91, 18.268], [2.665, 8.189, 22.041], [2.889, 0.448, 19.348], [5.633, 0.749, 16.387], [0.82, 3.309, 17.947], [6.164, 1.505, 23.572], [6.165, 2.944, 22.044], [6.169, 8.19, 22.043], [2.66, 6.751, 23.571], [7.916, 9.602, 21.561], [0.911, 5.604, 23.147], [7.86, 9.792, 19.37], [7.957, 3.122, 17.855], [2.666, 2.942, 22.042], [4.413, 5.604, 23.149], [1.258, 8.707, 17.944], [9.664, 1.505, 23.571], [7.917, 4.35, 21.562], [0.954, 9.883, 19.462], [2.664, 5.651, 19.738], [4.678, 9.842, 15.258], [8.451, 5.57, 17.61], [2.593, 3.194, 19.928], [2.85, 10.149, 15.97], [6.478, 6.329, 16.13], [1.272, 7.778, 14.3], [6.336, 7.099, 14.164], [2.984, 4.56, 15.209], [6.701, 7.788, 12.374], [2.552, 7.236, 16.269], [9.587, 0.51, 19.696], [2.41, 2.058, 18.253], [8.417, 3.212, 12.611], [7.686, 4.602, 15.974], [8.498, 10.002, 15.6], [4.499, 0.191, 13.572], [4.538, 8.492, 17.859], [4.95, 5.504, 13.796], [7.989, 5.501, 13.863], [4.331, 5.862, 17.923], [0.848, 6.172, 18.071], [9.604, 7.203, 18.125], [4.651, 1.403, 12.029], [3.027, 6.39, 14.561]]}, "run_times": ["melt and quench of 2 cells with the learned potential PET-MAD, 64 runs (168 atoms): 4,384 to 7,392 s each on 4 vCPUs (AMD EPYC).", "r²SCAN relaxation, 128 runs (168 atoms): 112 to 1,447 s each on 16 vCPUs (AMD EPYC, Intel Xeon).", "HSE06 single point, 4 runs (168 atoms): 461 to 690 s each on 16 vCPUs (AMD EPYC, Intel Xeon)."]}